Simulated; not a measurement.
{"fragment": "PtCl(CO)2", "formula": "PtC2O2Cl", "face": "PtSi(011)", "about": "Part of a network of reactions for the thermal atomic layer deposition of PtSi on itself. The slab was cut from the crystal at rev-vdW-DF2's lattice (a = 5.657, b = 3.626, c = 5.967 Å), and is 8.2 Å thick, with its lowest 50% of atoms held and Si outermost. In rev-vdW-DF2 it had the lowest surface energy of 37 endings of 9 low-index faces that aren't polar, each in its smallest cell, at chemical potentials midway between those of the film's equilibria with its two neighbouring solids. In rev-vdW-DF2's tests of this slab with Cl, CO and an adatom, a finer k-mesh than the energies' moved an energy of adsorption by up to 0.02 eV (1.4%), and more held layers by 0.11 eV (9.7%), where the percentages are of those energies' mean size.", "method": "Plane-wave PAW DFT. rev-vdW-DF2 made the structures and vibrations, from starts that learned potentials proposed, and r²SCAN+rVV10, optB88-vdW and RPBE are single points on those structures. optB88-vdW is close kin to rev-vdW-DF2, so their agreement shows little, and RPBE has no dispersion, so it binds large fragments too weakly. A star marks what is adsorbed. Each fragment is alone in its cell on a clean face, where a film that grows is crowded and rough. Energies are electronic, with no zero-point energy unless they say so. The slab is Pt48Si48, with its lowest 48 atoms held, in a cell of 1.58 nm² by 27.5 Å, with a dipole correction. Its k-mesh is 2×2 shifted for structures and 2×2 shifted for energies, which are extrapolated from a Gaussian smearing of 0.2 eV. Each energy had a search for lower electronic states. rev-vdW-DF2's also tested for a magnet, and the other methods have spin only where it found one. Free molecules and solids were relaxed in rev-vdW-DF2 too, in cells and meshes of their own, and each method has one cutoff for them and the slab. Atoms count as bonded within 1.22 times the sum of their covalent radii plus 0.1 Å, and hollows of different stacking aren't told apart. Wavenumbers are with the slab held still, so by the reduced mass the stretch of a bond to one of its atoms is too low, by up to about half where that atom is much the lighter.", "search": "The learned potential PET-MAD relaxed 112 starts, which were made by docking it at random sites. It then tried 96 changes to the lowest. Another learned potential relaxed 144 more starts. DFT relaxed 5 of the proposed structures.", "known_errors": ["Against 9 binding energies of H, O and small molecules on Ru, Rh and Ir, derived from measurements, the mean absolute error was 0.33 eV (29% of the mean size) in rev-vdW-DF2, 0.49 (43%) in r²SCAN+rVV10, 0.33 (29%) in optB88-vdW and 0.29 (25%) in RPBE. In rev-vdW-DF2, all of them were too strong. RPBE's error is mostly that of NH₃ and two alkanes, which it binds too weakly or not at all. In rev-vdW-DF2, 7 differences between them of over 0.2 eV (0.61 on average) were 25% off, and 100% had the right sign. So rev-vdW-DF2 missed our pass mark (0.2 eV and 25%, with differences under 50% off and 85% right in sign). Trends between faces are barely tested. No measured case had a halogen, a precursor or a large ligand, or was on Mo or a compound.", "In all 26 whole reactions that were checked against tabulated enthalpies (of metal halides, carbonyls and RuO₄), all four methods put the way from the gaseous precursor to the film too far uphill, by a mean 1.6 to 1.9 eV a molecule (47% to 57% of the mean size). Their spread doesn't show this error, and how it's shared among the steps is unknown.", "A random 75 early fragments were searched again, about three times as hard and from another seed. In rev-vdW-DF2 that found a state over 0.1 eV lower (3% of a mean formation energy) in 6 of them, by at most 0.8 eV. The larger ones among them had had about 50 to 65 starts on PET-MAD, where later ones have 112."], "first_starts_that_became_something_else_on_PET-MAD": {"Pt(CO)2* + Cl*": 79, "PtCl(CO)* + CO*": 1}, "formation_energy_eV": {"reaction": "Pt(solid) + 2 CH4(g) + 2 H2O(g) + HCl(g) → PtCl(CO)2* + 6.5 H2(g)", "rev-vdW-DF2": 2.89, "r²SCAN+rVV10": 3.16, "optB88-vdW": 2.62, "RPBE": 3.6, "range": "0.98 eV, 32% of their mean size (0.54 eV without RPBE)", "signs": "agree"}, "in_rev-vdW-DF2": {"bonded": "Pt to 1 Pt; C to 1 Si (×2); Cl to 1 Si", "bonds_to_the_slab_Å": {"Pt1–Pt(s)": [2.73], "C2–Si(s)": [1.96], "C4–Si(s)": [1.95], "Cl6–Si(s)": [2.15]}, "own_bonds_Å": {"Pt1–C2": 2.03, "C2–O3": 1.19, "Pt1–C4": 2.04, "C4–O5": 1.19}, "bader_charge_e": -1.75, "bader_charges_e": {"Pt1": 0.14, "C2": 0.42, "O3": -1.03, "C4": 0.44, "O5": -1.04, "Cl6": -0.68}, "work_function_eV": {"clean": 5.07, "with_it": 5.37}, "d_band_centre_of_the_bonded_atoms_when_clean_eV": -3.52, "largest_move_of_a_slab_atom_Å": 0.11, "poses_and_their_eV_above_it_on_the_structures_mesh": [["Pt to 1 Pt; C to 1 Si (×2); Cl to 1 Si", 0.0], ["Pt to 1 Si", 0.2]], "structure_Å": "Pt1 0.00 0.00 1.62; C2 0.25 2.01 1.73; O3 0.53 2.55 2.75; C4 -2.03 0.15 1.83; O5 -2.57 0.16 2.88; Cl6 1.65 -2.33 1.92; Pt(s) -0.26 0.38 -1.07; Si(s) -0.04 2.68 -0.09; Si(s) -2.50 0.13 -0.06; Si(s) 2.25 -2.80 -0.09"}, "doubts": ["Some of these results are doubtful; see the notes after them."], "notes_on_the_results": {"doubts": ["It is 0.20 eV higher in rev-vdW-DF2 in the lowest pose found with no bond past the usual limit.", "In DFT 3 of its 5 starts didn't stay whole, and the lowest of those became Pt(CO)2* + Cl*, so this minimum may be a high and short-lived one, whose energy is no guide to how strongly the face binds it."]}, "run_times": ["a search for a fragment's poses with the learned potential PET-MAD (102 atoms): 1,628 s on 16 vCPUs (Intel Xeon).", "relaxations with a learned potential, and not DFT (102 atoms): 46 s on one shared H100.", "rev-vdW-DF2 relaxation of a slab, 6 runs (96 to 102 atoms): 43 to 1,414 s each on 16 vCPUs (AMD EPYC, Intel Xeon).", "rev-vdW-DF2 single point on a slab, with a search for lower electronic states, 3 runs (96 to 102 atoms): 36 to 875 s each on 16 vCPUs (AMD EPYC, Intel Xeon).", "r²SCAN+rVV10 single point on a slab, with a search for lower electronic states, 2 runs (96 to 102 atoms): 139 to 168 s each on 16 vCPUs (AMD EPYC).", "optB88-vdW single point on a slab, with a search for lower electronic states, 2 runs (96 to 102 atoms): 39 to 46 s each on 16 vCPUs (AMD EPYC).", "RPBE single point on a slab, with a search for lower electronic states, 2 runs (96 to 102 atoms): 25 to 65 s each on 16 vCPUs (AMD EPYC, Intel Xeon).", "rev-vdW-DF2 force constants of an adsorbate by finite differences in the DFT code (102 atoms): 1,845 s on 16 vCPUs (Intel Xeon)."]}